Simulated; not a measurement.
{"formula": "Zr23S32", "space_group": "P1", "property": "relaxed structure and formation energy", "method": {"name": "r²SCAN", "program": "dft", "known_error": "On compounds other than oxides and halides in our tests, it missed measured formation enthalpies by 0.06 eV per atom and volumes by 1.6% on average. Its competing phases and elements may have used any of our builds. Put on one zero, their energies agreed within 0.13 meV per atom in nine of ten, but about one magnetic run in fifty ended in another state."}, "notes": ["DFT took every step of the relaxation. No distortion of lower symmetry was looked for, except any that an order of spins or orbitals brings, so the crystal may be unstable against one.", "The hull is built from a list of measured and predicted phases of these elements, in the same method. Most of those were relaxed by a learned potential and then loosely by DFT, which in a few left the potential's cell as it was.", "In our tests the cohesive energies of 22 transition metals missed by 0.4 eV per atom on average, and a compound carries its elements' errors in proportion.", "The states at the Fermi level are averaged over about 0.1 eV.", "A label such as Zr1 counts that element's sites, in the structure's order.", "The formation energy is relative to ω-Zr (lower in r²SCAN than its usual form) and orthorhombic S₈.", "Our list of phases has no other structure of this formula, so none was compared.", "The relaxed crystal is itself among the listed phases, one from the Materials Project."], "caution": "Some of these results are doubtful; see the notes after them.", "values": {"formation_energy_eV_per_atom": -1.807, "energy_above_hull_meV_per_atom": 58, "cohesive_energy_eV_per_atom": 5.91, "band_gap_eV": 0.0, "states_at_fermi_level_per_eV_per_atom": 0.29, "unenhanced_sommerfeld_coefficient_mJ_per_K2_per_mol_of_atoms": 0.69, "density_g_per_cm3": 4.65, "volume_Å3_per_atom": 20.27, "magnetic_order": "none", "dimensions_of_bonding": 3, "is_polar": true, "nearest_neighbours_Å": {"Zr–S": 2.47}, "neighbours": {"Zr1, Zr3, Zr8, Zr9 and Zr14": "6 S at 2.49 to 2.72 Å and 3 Zr at 3.26 to 3.54 Å [ZrS₆ octahedron, angles 80 to 101°]", "Zr2": "6 S at 2.52 to 2.68 Å and 1 Zr at 3.21 Å [ZrS₆ octahedron, angles 78 to 101°]", "Zr4 and Zr5": "6 S at 2.48 to 2.77 Å and 2 Zr at 3.30 to 3.40 Å [ZrS₆ octahedron, uneven bonds, angles 83 to 100°]", "Zr6, Zr10 and Zr19": "6 S at 2.53 to 2.69 Å and 5 Zr at 3.37 to 3.66 Å [ZrS₆ octahedron, angles 83 to 95°]", "Zr7, Zr11, Zr12 and Zr18": "6 S at 2.48 to 2.72 Å [ZrS₆ octahedron, angles 84 to 97°]", "Zr13, Zr15, Zr17, Zr20, Zr21 and Zr22": "6 S at 2.47 to 2.72 Å and 2 Zr at 3.21 to 3.53 Å [ZrS₆ octahedron, angles 78 to 102°]", "Zr16": "6 S at 2.48 to 2.70 Å and 2 Zr at 3.31 and 3.39 Å [ZrS₆ octahedron, angles 83 to 99°]", "Zr23": "6 S at 2.57 to 2.74 Å and 4 Zr (1 at 3.32, 1 at 3.37 and 2 at 3.39 Å) [ZrS₆ octahedron, angles 80 to 99°]", "S1, S3, S9, S14 and S20": "4 Zr at 2.49 to 2.65 Å", "S2, S8 and S28": "3 Zr at 2.47 to 2.66 Å", "S4, S10 and S24": "5 Zr at 2.53 to 2.66 Å", "S5, S11, S13, S15 and S27": "5 Zr at 2.54 to 2.72 Å", "S6": "5 Zr at 2.49 to 2.62 Å", "S7, S16, S22 and S23": "4 Zr at 2.53 to 2.69 Å", "S12, S17 and S18": "4 Zr at 2.62 to 2.74 Å", "S19": "4 Zr at 2.50 to 2.71 Å", "S21": "3 Zr (1 at 2.48, 1 at 2.51 and 1 at 2.52 Å)", "S25": "4 Zr (2 at 2.48, 1 at 2.58 and 1 at 2.60 Å)", "S26": "6 Zr at 2.56 to 2.68 Å", "S29": "4 Zr at 2.55 to 2.69 Å", "S30, S31 and S32": "5 Zr at 2.57 to 2.77 Å"}, "lowest_mixture_of_other_formulas": [{"formula": "Zr2S3", "space_group": "C2/m", "share_of_atoms": 0.818, "formation_energy_eV_per_atom": -1.866, "structure_is_by_analogy": true}, {"formula": "ZrS", "space_group": "P-6m2", "share_of_atoms": 0.182, "formation_energy_eV_per_atom": -1.859, "structure_is_by_analogy": true}], "energy_above_that_mixture_meV_per_atom": 58}, "structure": {"cell": {"a": 7.309, "b": 7.325, "c": 20.822, "alpha": 89.9, "beta": 90.27, "gamma": 90.64}, "sites": [["Zr", "1a", 0, 0, 0], ["Zr", "1a", 0.056, 0.4905, -0.0084], ["Zr", "1a", 0.0212, 0.9917, 0.2398], ["Zr", "1a", 0.0232, 0.4699, 0.5052], ["Zr", "1a", 0.0108, 0.9883, 0.499], ["Zr", "1a", 0.0337, 0.4809, 0.2435], ["Zr", "1a", 0.0391, 0.4952, 0.749], ["Zr", "1a", 0.2619, 0.2396, 0.1272], ["Zr", "1a", 0.2528, 0.2456, 0.6163], ["Zr", "1a", 0.2829, 0.7346, 0.872], ["Zr", "1a", 0.2924, 0.7278, 0.3696], ["Zr", "1a", 0.2823, 0.2558, 0.3664], ["Zr", "1a", 0.5209, 0.9778, 0.7512], ["Zr", "1a", 0.5119, 0.5068, 0.752], ["Zr", "1a", 0.5541, 0.9899, 0.9934], ["Zr", "1a", 0.547, 0.9878, 0.5028], ["Zr", "1a", 0.4952, 0.502, 0.9915], ["Zr", "1a", 0.7652, 0.7416, 0.371], ["Zr", "1a", 0.7814, 0.245, 0.6187], ["Zr", "1a", 0.7889, 0.2263, 0.8765], ["Zr", "1a", 0.7811, 0.7549, 0.1265], ["Zr", "1a", 0.7728, 0.7603, 0.6146], ["Zr", "1a", 0.7983, 0.2146, 0.1203], ["S", "1a", 0.0254, 0.4929, 0.8709], ["S", "1a", 0.0264, 0.9895, 0.8768], ["S", "1a", 0.0263, 0.9903, 0.6233], ["S", "1a", 0.0272, 0.5113, 0.6256], ["S", "1a", 0.0314, 0.4996, 0.1198], ["S", "1a", 0.052, 0.9656, 0.1214], ["S", "1a", 0.2736, 0.2399, 0.7443], ["S", "1a", 0.2696, 0.7409, 0.2492], ["S", "1a", 0.2626, 0.7547, 0.7455], ["S", "1a", 0.2728, 0.7645, -0.0007], ["S", "1a", 0.2816, 0.2258, 0.9969], ["S", "1a", 0.269, 0.7428, 0.4954], ["S", "1a", 0.2831, 0.2356, 0.493], ["S", "1a", 0.2907, 0.2362, 0.2471], ["S", "1a", 0.5126, 0.9954, 0.6255], ["S", "1a", 0.5242, 0.9886, 0.119], ["S", "1a", 0.5362, 0.4798, 0.1171], ["S", "1a", 0.5238, 0.4921, 0.6245], ["S", "1a", 0.53, 0.4883, 0.8716], ["S", "1a", 0.5256, 0.9931, 0.8715], ["S", "1a", 0.5335, 0.4853, 0.3708], ["S", "1a", 0.5286, -0.0064, 0.3748], ["S", "1a", 0.771, 0.7344, 0.2479], ["S", "1a", 0.7685, 0.719, 0.4935], ["S", "1a", 0.7686, 0.2448, 0.4947], ["S", "1a", 0.773, 0.2678, -0.0016], ["S", "1a", 0.7779, 0.7239, 0.9964], ["S", "1a", 0.7824, 0.24, 0.2435], ["S", "1a", 0.777, 0.7448, 0.7437], ["S", "1a", 0.7723, 0.2445, 0.7471], ["S", "1a", 1.021, 0.4872, 0.3723], ["S", "1a", 1.0305, -0.0104, 0.3704]], "relaxed_in": "r²SCAN", "before_relaxation": {"source": "a calculated one from the Materials Project", "space_group": "P1", "cell": {"a": 7.307, "b": 7.328, "c": 20.785, "alpha": 90.26, "beta": 90.09, "gamma": 90.17}, "sites": [["Zr", "1a", 0, 0, 0], ["Zr", "1a", 0.0003, 0.4962, 0.0004], ["Zr", "1a", 0.0018, 0.9993, 0.2478], ["Zr", "1a", 0.003, 0.497, 0.5004], ["Zr", "1a", 0.0025, 0.9985, 0.5018], ["Zr", "1a", 0.0042, 0.4982, 0.2504], ["Zr", "1a", 0.004, 0.4999, 0.7511], ["Zr", "1a", 0.2481, 0.2467, 0.1263], ["Zr", "1a", 0.2491, 0.2441, 0.6251], ["Zr", "1a", 0.2515, 0.7505, 0.8753], ["Zr", "1a", 0.2544, 0.7397, 0.3742], ["Zr", "1a", 0.2581, 0.2547, 0.3737], ["Zr", "1a", 0.5011, 0.996, 0.7517], ["Zr", "1a", 0.5037, 0.4977, 0.7529], ["Zr", "1a", 0.5041, 0.9979, 0.9997], ["Zr", "1a", 0.5047, 0.9989, 0.5009], ["Zr", "1a", 0.5059, 0.4964, 0.9988], ["Zr", "1a", 0.7486, 0.7441, 0.3739], ["Zr", "1a", 0.753, 0.2488, 0.6251], ["Zr", "1a", 0.7537, 0.2451, 0.8771], ["Zr", "1a", 0.7542, 0.7495, 0.1261], ["Zr", "1a", 0.7555, 0.7529, 0.6252], ["Zr", "1a", 0.7597, 0.2467, 0.1264], ["S", "1a", 0.0036, 0.4982, 0.8756], ["S", "1a", 0.0038, 0.9973, 0.8769], ["S", "1a", 0.0074, 0.9934, 0.6272], ["S", "1a", 0.0129, 0.5083, 0.6254], ["S", "1a", 0.0144, 0.51, 0.1261], ["S", "1a", 0.0145, 0.9856, 0.1256], ["S", "1a", 0.2484, 0.2438, 0.7522], ["S", "1a", 0.2482, 0.7505, 0.2515], ["S", "1a", 0.2485, 0.7521, 0.7481], ["S", "1a", 0.2522, 0.7483, 0.0059], ["S", "1a", 0.2542, 0.2483, 0.9953], ["S", "1a", 0.2558, 0.7461, 0.5018], ["S", "1a", 0.2647, 0.2582, 0.4998], ["S", "1a", 0.2657, 0.2483, 0.2506], ["S", "1a", 0.4928, 0.9883, 0.6262], ["S", "1a", 0.4987, 0.9942, 0.1266], ["S", "1a", 0.4998, 0.5004, 0.1261], ["S", "1a", 0.4997, 0.5012, 0.6259], ["S", "1a", 0.5021, 0.499, 0.8751], ["S", "1a", 0.5026, 0.9973, 0.8749], ["S", "1a", 0.5038, 0.4976, 0.3761], ["S", "1a", 0.507, 0.0008, 0.3743], ["S", "1a", 0.7413, 0.7473, 0.2507], ["S", "1a", 0.7425, 0.7372, 0.4999], ["S", "1a", 0.7485, 0.2524, 0.4994], ["S", "1a", 0.7519, 0.2476, 0.0014], ["S", "1a", 0.7516, 0.7476, 0.9952], ["S", "1a", 0.7554, 0.2474, 0.2483], ["S", "1a", 0.7577, 0.7525, 0.7523], ["S", "1a", 0.7638, 0.2374, 0.7503], ["S", "1a", 0.9923, 0.4861, 0.3748], ["S", "1a", 0.9966, 0.0047, 0.3751]]}}, "notes_on_the_results": {"notes": ["The crystal's relaxation moved far from the starting structure.", "Through its 6 S, each Zr shares edges with 7 to 10 Zr, and corners with 0 to 6 Zr (Zr–S–Zr 163 to 178°).", "Started from a learned potential's guess instead, DFT ends with 14 of the 55 atoms over 0.15 Å from the places that are given, by up to 0.46 Å for Zr. That is 90 meV lower for all 55 atoms together.", "No lower state came from starting with parallel or opposed spins."]}, "run_times": {"relaxation_and_ground_state": ["The learned potential PET-MAD, first guess at the structure, which DFT may not use (55 atoms): 17 s on 4 vCPUs (Intel Xeon).", "r²SCAN single point, 3 runs (55 atoms): from 1.9 min (32 k-points, light settings) to 3.8 min (12 k-points, spin-polarised) on 4 vCPUs, summing to 7.7 min.", "r²SCAN single point, 11 runs (spin-polarised): from 43 s (55 atoms, 32 k-points, light settings) to 5.6 min (110 atoms, 25 k-points, light settings) on 16 vCPUs, summing to 16 min.", "r²SCAN single point, 7 runs (55 atoms): from 4 s (50 k-points, light settings) to 7 s (100 k-points) on one H100 GPU, summing to 38 s.", "r²SCAN relaxation, 2 runs (55 atoms): 77 s (16 k-points, 10 steps) and 2.6 min (36 k-points, 11 steps) on 16 vCPUs (AMD EPYC).", "r²SCAN relaxation (55 atoms, 36 k-points, 11 steps): 10 s on one H100 GPU.", "r²SCAN single point with band energies (55 atoms, 48 k-points, bands at 129 k-points): 2.8 min on 16 vCPUs (AMD EPYC).", "Together these used 6.5 vCPU-hours and 49 s of an H100."]}}